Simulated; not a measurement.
{"material": "ZrO2 with Mg on 3.12% of the cation sites and compensating vacancies on 1.56% of the O sites, as a (001) film at -3% biaxial strain", "series": ["Fluorite oxides with 1 Mg on cation sites and 1 anion vacancy, in a cell of 32 formula units, as a (001) film at -3% strain: the host changes", "ZrO2 with 1 X on cation sites and 1 anion vacancy, in a cell of 32 formula units, as a (001) film at -3% strain: the element X changes", "ZrO2 with 1 Mg on cation sites and 1 anion vacancy, in a cell of 32 formula units, as a (001) film: the strain changes"], "method": "Plane-wave PAW DFT in our DFT code, with static nuclei, in a neutral periodic cell of 32 formula units, Zr31MgO63. Structures were searched with the learned potential PET-MAD, which also proposed the steps, and relaxed on r²SCAN+rVV10's forces at the k-point (¼, ¼, ¼). Values in r²SCAN, PBEsol and LDA are each relaxed again in that functional, on its own lattice, and HSE06's are single points on the r²SCAN+rVV10 structures. Energies, gaps and charges are taken on four k-points that include Γ, after a search for lower electronic states, which also tries spin in the main method, and in the others if the gap is narrow. A gap is between the last filled and the first empty level there, a defect's included. The smooth cutoff is centred at 570 eV, or 510 eV in HSE06. The film is a bulk cell with no surfaces, whose plane is held at this strain from the same composition's stress-free polar phase (positive is tensile). It can stretch and shear out of that plane. The polar phase's long axis is a, its polar and spacer layers alternate along b, and its polar axis is c. Space groups are those of the pure oxides. The starting state was tested for a plateau by relaxing its atoms further, towards 0.001 eV/Å, and then its cell if they moved, and any fall of over 0.5 meV per formula unit was kept. The reversed states and any minimum on a route weren't tested so. The cations are in one fixed quasi-random arrangement. Coordinations are Hoppe's effective ones, with their weighted bond lengths. The dopants' and vacancies' sites aren't searched again in the reversed state, so it can differ in energy. Uniform reversal is a climbing elastic band on which the rows of anions along c are held in step, as is the ions' net shift along a and b. The atoms are otherwise free. A barrier is its top over the starting state. That top wasn't tested for a second unstable direction, so a lower way may lie beside it. The polarisation is half the charge that a reversal moves along c, by Berry phases. Those phases, and the images' and the reversed state's energies, are at (¼, ¼, ¼). The steepest slope is the field along c at which the band's own path would run downhill throughout. Nothing is relaxed in a field, so it only estimates the intrinsic coercive field. Real films switch by nuclei and moving walls, at lower fields. The free path holds no atoms, and its barrier depends on the cell's size. It was searched with PET-MAD, on which its way between the saddles rests. The other methods have only the saddle that is highest in the main one.", "known_errors": ["The checks against measurements give mean differences, for r²SCAN+rVV10 unless another method is named. Our marks were set beforehand. A value's is in brackets, and changes between compositions or stresses have to be within 50% of their size, with 80% going the right way.", "The polarisation by the tetragonal route, against spontaneous ones inferred from Y-doped HfO2 films: 12% off on 3 values (mark 20%). This met our marks.", "That polarisation, against √3 times the remanent one of (111) HfO2 films with Ce, Y or Zr: 2.1 times as large on 5 values (mark 20%); the changes are 46% off; 2 of 2 go the right way. This missed our marks. A remanent value counts only the part of a film that is polar and switches.", "The steepest slope of a uniform reversal's energy against its polarisation, on the route where it's least, against the coercive fields along c of (111) HfO2 films with Ce, Y or Zr: 7.7 times as large on 5 values (mark 50%). This missed our marks. Films switch by nuclei and moving walls.", "Barriers have no measured values. Other dopants weren't checked, nor the effects of vacancies or strain.", "VASP's r²SCAN+rVV10 differs by 4% on 22 barriers (of 74 meV per formula unit on average).", "In undoped crystals, on 24 barriers (of 106 meV per formula unit on average), the differences from the RPA are 5% for r²SCAN+rVV10, 7% for r²SCAN, 5% for PBEsol, 9% for LDA and 12% for HSE06.", "The free path is searched twice, the second time harder, and the lower sound one is kept. ", "Our DFT code warns that the Berry phases' mesh is coarse, but 2×2×4 k-points changed 15 polarisations by 0.3% at most.", "Another quasi-random arrangement of the dopants changed 48 uniform barriers by 11% on average, and 37 meV per formula unit at most."], "doubts": ["Some of these results are doubtful; see the notes after them."], "starting_state": {"r²SCAN+rVV10": {"a_b_c_A": [5.103, 4.907, 5.199], "angles_deg": [89.9, 90.2, 90.0], "volume_per_cation_site_A3": 32.55, "by_element": {"Mg": {"coordination": 5.6, "bond_A": 2.084, "bader_charge_e": 1.76}, "Zr": {"coordination": 6.7, "bond_A": 2.12, "bader_charge_e": 2.68}, "O": {"coordination": 3.4, "bond_A": 2.117, "bader_charge_e": -1.35}}, "mean_anion_shifts_from_fluorite_A": {"tetragonal_along_a": 0.328, "polar_along_c": 0.299, "antipolar_along_c": 0.298}, "mean_stress_in_the_plane_GPa": -14.6}, "gap_eV": {"r²SCAN+rVV10": 4.04, "HSE06": 5.18}}, "uniform_reversal": {"by the tetragonal structure": {"motion": "The threefold oxygens go back through their fluorite sites, and the same layers end polar.", "barrier_meV_per_formula_unit": {"r²SCAN+rVV10": 36.2, "r²SCAN": 36.0}, "polarisation_uC_per_cm2": {"r²SCAN+rVV10": 58.9, "r²SCAN": 57.7, "PBEsol": 59.1, "LDA": 59.1}, "steepest_slope_as_a_field_there_and_back_MV_per_cm": {"r²SCAN+rVV10": [9.2, 8.5], "r²SCAN": [9.2, 7.7], "PBEsol": [8.4, 8.4], "LDA": [11.3, 11.4]}, "reversed_state's_energy_meV_per_formula_unit": {"r²SCAN+rVV10": 11.6, "r²SCAN": 11.2, "PBEsol": 10.5, "LDA": 10.7}, "r²SCAN+rVV10": {"tetragonal_minimum": "yes", "note": "A structure on the way lies below both polar states, so they're only metastable against it.", "anions'_mean_travel_against_the_cations_A": 0.586, "effective_charge_of_an_anion_over_that_travel_e": -2.07, "images": {"charge_switched_uC_per_cm2": [0.0, 7.8, 16.4, 27.1, 35.1, 45.2, 58.6, 72.1, 83.5, 93.3, 102.4, 110.2, 117.7], "energy_meV_per_formula_unit": [0.0, 7.0, 22.6, 26.5, 9.9, -3.1, 10.1, 28.9, 36.1, 29.7, 17.7, 11.6], "largest_force_left_eV_per_A": 0.03}}, "top": {"r²SCAN+rVV10": {"a_b_c_A": [5.103, 4.907, 5.188], "angles_deg": [90.0, 89.8, 90.0], "volume_per_cation_site_A3": 32.48, "by_element": {"Mg": {"coordination": 5.8, "bond_A": 2.082, "bader_charge_e": 1.77}, "Zr": {"coordination": 6.6, "bond_A": 2.119, "bader_charge_e": 2.69}, "O": {"coordination": 3.4, "bond_A": 2.118, "bader_charge_e": -1.35}}, "mean_anion_shifts_from_fluorite_A": {"tetragonal_along_a": 0.269, "polar_along_c": -0.157, "antipolar_along_c": -0.129}, "mean_stress_in_the_plane_GPa": -15.4}, "gap_eV": {"r²SCAN+rVV10": 4.23, "HSE06": 5.35}}}, "with the layers changing roles": {"motion": "The spacer layers turn polar as the polar ones turn into spacers. Halfway is the Pbcn structure, or the tetragonal one where the antipolar shift vanishes.", "barrier_meV_per_formula_unit": {"r²SCAN+rVV10": 53.3, "r²SCAN": 51.7, "PBEsol": 48.8, "HSE06": 47.8}, "polarisation_uC_per_cm2": {"r²SCAN+rVV10": 59.3, "r²SCAN": 57.9, "PBEsol": 59.1, "LDA": 59.3}, "steepest_slope_as_a_field_there_and_back_MV_per_cm": {"r²SCAN+rVV10": [11.3, 8.3], "r²SCAN": [9.6, 7.4], "PBEsol": [10.8, 8.0], "LDA": [14.3, 11.2]}, "reversed_state's_energy_meV_per_formula_unit": {"r²SCAN+rVV10": 29.1, "r²SCAN": 28.6, "PBEsol": 28.3, "LDA": 29.8}, "antipolar_shift_near_halfway_A": {"r²SCAN+rVV10": 0.01, "r²SCAN": 0.01, "PBEsol": 0.0, "LDA": 0.01}, "r²SCAN+rVV10": {"anions'_mean_travel_against_the_cations_A": 0.589, "effective_charge_of_an_anion_over_that_travel_e": -2.08, "images": {"charge_switched_uC_per_cm2": [0.0, 9.8, 19.1, 27.8, 35.7, 44.4, 54.8, 68.3, 78.0, 87.2, 95.9, 107.1, 118.5], "energy_meV_per_formula_unit": [0.0, 10.5, 27.2, 33.0, 26.9, 13.0, -0.1, 7.2, 27.4, 46.2, 53.2, 41.4, 29.1], "largest_force_left_eV_per_A": 0.04}}, "top": {"r²SCAN+rVV10": {"a_b_c_A": [5.103, 4.907, 5.196], "angles_deg": [90.5, 89.4, 90.0], "volume_per_cation_site_A3": 32.52, "by_element": {"Mg": {"coordination": 5.5, "bond_A": 2.083, "bader_charge_e": 1.77}, "Zr": {"coordination": 6.5, "bond_A": 2.115, "bader_charge_e": 2.69}, "O": {"coordination": 3.4, "bond_A": 2.115, "bader_charge_e": -1.35}}, "mean_anion_shifts_from_fluorite_A": {"tetragonal_along_a": 0.28, "polar_along_c": -0.168, "antipolar_along_c": 0.142}, "mean_stress_in_the_plane_GPa": -16.0}, "gap_eV": {"r²SCAN+rVV10": 4.16, "HSE06": 5.28}}}, "across the cation planes": {"motion": "The threefold oxygens go on through a plane of cations, by the Pbcm structure. That moves charge the opposite way to the other two routes.", "barrier_meV_per_formula_unit": {"r²SCAN+rVV10": 89.1, "r²SCAN": 98.5, "HSE06": 111.3}, "polarisation_uC_per_cm2": {"r²SCAN+rVV10": 63.1, "r²SCAN": 63.6, "PBEsol": 63.6, "LDA": 65.4}, "steepest_slope_as_a_field_there_and_back_MV_per_cm": {"r²SCAN+rVV10": [14.6, 15.4], "r²SCAN": [15.3, 16.1]}, "reversed_state's_energy_meV_per_formula_unit": {"r²SCAN+rVV10": -0.1, "r²SCAN": -0.1, "PBEsol": -0.1, "LDA": -0.1}, "no_field": "In PBEsol and LDA the band takes another way, or is too irregular for one.", "r²SCAN+rVV10": {"anions'_mean_travel_against_the_cations_A": 0.682, "effective_charge_of_an_anion_over_that_travel_e": -1.91, "images": {"charge_switched_uC_per_cm2": [0.0, 7.6, 15.9, 25.1, 34.5, 47.2, 57.3, 60.1, 60.1, 62.3, 64.7, 70.9, 79.6, 88.6, 97.6, 106.0, 113.8, 120.5, 126.3], "energy_meV_per_formula_unit": [0.0, 5.5, 22.2, 48.4, 73.5, 86.8, 78.9, 74.0, 81.6, 86.0, 87.7, 86.5, 89.3, 85.1, 70.1, 47.1, 22.9, 6.1, -0.1], "largest_force_left_eV_per_A": 0.06}}, "top": {"r²SCAN+rVV10": {"a_b_c_A": [5.103, 4.907, 5.2], "angles_deg": [89.1, 89.7, 90.0], "volume_per_cation_site_A3": 32.55, "by_element": {"Mg": {"coordination": 4.9, "bond_A": 2.021, "bader_charge_e": 1.76}, "Zr": {"coordination": 6.3, "bond_A": 2.118, "bader_charge_e": 2.67}, "O": {"coordination": 3.2, "bond_A": 2.107, "bader_charge_e": -1.34}}, "mean_anion_shifts_from_fluorite_A": {"tetragonal_along_a": 0.353, "polar_along_c": 0.724, "antipolar_along_c": 0.715}, "mean_stress_in_the_plane_GPa": -9.0}, "gap_eV": {"r²SCAN+rVV10": 4.08, "HSE06": 5.2}}}}, "easiest_uniform_route": {"r²SCAN+rVV10": "by the tetragonal structure", "r²SCAN": "by the tetragonal structure", "HSE06": "by the tetragonal structure"}, "lowest_free_path_found": {"search": "PET-MAD relaxed 14 paths, towards 3 reversed states. The one that was kept, by its r²SCAN+rVV10 top, began as the route across the cation planes, taken by single rows of oxygen. It has 5 high summits in PET-MAD, of which r²SCAN+rVV10 refined 1.", "barrier_meV_per_formula_unit": {"r²SCAN+rVV10": 22.9, "r²SCAN": 23.4, "PBEsol": 22.7, "LDA": 25.4, "HSE06": 26.8}, "PET-MAD": {"deepest_well_on_the_way_under_both_polar_states_meV_per_formula_unit": 35}, "r²SCAN+rVV10": {"barrier_eV_per_cell": 0.73, "barrier_over_the_lowest_uniform_one": 0.63, "rows_of_oxygen_at_the_top": {"under a fifth of the way": 0, "on their way": 1, "over four fifths of the way": 7}}, "top": {"r²SCAN+rVV10": {"a_b_c_A": [5.103, 4.907, 5.21], "angles_deg": [91.3, 90.1, 90.0], "volume_per_cation_site_A3": 32.61, "by_element": {"Mg": {"coordination": 5.3, "bond_A": 2.058, "bader_charge_e": 1.76}, "Zr": {"coordination": 6.6, "bond_A": 2.116, "bader_charge_e": 2.67}, "O": {"coordination": 3.3, "bond_A": 2.111, "bader_charge_e": -1.34}}, "mean_anion_shifts_from_fluorite_A": {"tetragonal_along_a": 0.303, "polar_along_c": 0.911, "antipolar_along_c": 0.905}, "mean_stress_in_the_plane_GPa": -13.6}, "gap_eV": {"r²SCAN+rVV10": 4.01, "HSE06": 5.17}}}, "changes": {"from": "ZrO2 with Mg on 3.12% of the cation sites and compensating vacancies on 1.56% of the O sites, as a (001) film at 0% biaxial strain", "the barrier to uniform reversal by the tetragonal structure, in meV per formula unit": {"r²SCAN+rVV10": 3.7, "r²SCAN": 3.6, "PBEsol": 0.3, "HSE06": 0.2, "methods_agree_on_the_sign": "no"}, "the barrier to uniform reversal with the layers changing roles, in meV per formula unit": {"r²SCAN+rVV10": 12.6, "r²SCAN": 13.5, "PBEsol": 8.9, "HSE06": 10.1, "methods_agree_on_the_sign": "yes"}, "the barrier to uniform reversal across the cation planes, in meV per formula unit": {"r²SCAN+rVV10": -38.1, "r²SCAN": -40.1, "HSE06": -46.2, "methods_agree_on_the_sign": "yes among these, but there is no value in PBEsol and LDA"}, "the barrier on the lowest free path found, in meV per formula unit": {"r²SCAN+rVV10": -7.0, "r²SCAN": -7.1, "PBEsol": -5.0, "LDA": -4.7, "HSE06": -6.3, "methods_agree_on_the_sign": "yes", "note": "The other case's record lists a doubt on this."}, "the polarisation that reverses by the tetragonal structure, in μC/cm²": {"r²SCAN+rVV10": 9.5, "r²SCAN": 10.2, "PBEsol": 9.0, "LDA": 7.4, "methods_agree_on_the_sign": "yes"}, "the polarisation that reverses across the cation planes, in μC/cm²": {"r²SCAN+rVV10": -2.5, "r²SCAN": -3.3, "PBEsol": -1.8, "LDA": -0.1, "methods_agree_on_the_sign": "too close to tell"}}, "r²SCAN+rVV10_structure_at_the_top_by_the_tetragonal_structure": {"cell_A": [[10.207, 0.0, 0.0], [0.0, 9.814, 0.0], [0.03, 0.006, 10.375]], "fractional_positions": {"Mg": "0.9928 0.0174 0.0442", "Zr": "0.9895 0.0058 0.5319; 0.0083 0.2398 0.2798; 0.0110 0.2350 0.7866; 0.9884 0.5079 0.0306; 0.9946 0.4953 0.5203; 0.0100 0.7520 0.2757; 0.0187 0.7330 0.7630; 0.2555 0.0040 0.2753; 0.2600 0.0076 0.7856; 0.2358 0.2433 0.0307; 0.2375 0.2448 0.5323; 0.2550 0.5062 0.2793; 0.2650 0.5074 0.7840; 0.2318 0.7514 0.0299; 0.2460 0.7491 0.5264; 0.4905 0.0080 0.0305; 0.4872 0.0086 0.5289; 0.5061 0.2458 0.2779; 0.5086 0.2504 0.7800; 0.4872 0.5099 0.0350; 0.4903 0.5047 0.5273; 0.5085 0.7456 0.2824; 0.5163 0.7453 0.7806; 0.7597 0.0046 0.2726; 0.7461 0.0118 0.7682; 0.7445 0.2399 0.0261; 0.7406 0.2508 0.5235; 0.7577 0.5055 0.2791; 0.7637 0.5074 0.7787; 0.7394 0.7450 0.0358; 0.7482 0.7483 0.5280", "O": "0.1400 0.1214 0.1596; 0.1077 0.1122 0.4052; 0.1380 0.1074 0.6549; 0.1117 0.1085 0.9088; 0.0810 0.3605 0.1271; 0.1564 0.3624 0.3830; 0.0779 0.3477 0.6254; 0.1703 0.3503 0.8694; 0.1359 0.6156 0.1493; 0.1088 0.6166 0.3988; 0.1451 0.6110 0.6506; 0.1141 0.6071 0.8989; 0.0905 0.8661 0.1316; 0.1642 0.8578 0.3756; 0.0898 0.8523 0.6166; 0.1482 0.8565 0.8703; 0.3885 0.1395 0.1499; 0.3558 0.1377 0.4000; 0.3874 0.1409 0.6519; 0.3612 0.1426 0.9022; 0.3311 0.3975 0.1243; 0.4093 0.3940 0.3746; 0.3308 0.3976 0.6246; 0.4214 0.4024 0.8751; 0.3846 0.6427 0.1531; 0.3595 0.6360 0.3994; 0.3969 0.6406 0.6510; 0.3628 0.6461 0.9023; 0.3374 0.8968 0.1222; 0.4114 0.8916 0.3806; 0.3377 0.8954 0.6288; 0.4181 0.8980 0.8731; 0.6383 0.1115 0.1482; 0.6071 0.1136 0.3973; 0.6356 0.1218 0.6462; 0.6076 0.1138 0.8986; 0.5824 0.3530 0.1208; 0.6562 0.3616 0.3770; 0.5831 0.3620 0.6269; 0.6738 0.3506 0.8679; 0.6342 0.6124 0.1563; 0.6108 0.6174 0.4059; 0.6468 0.6207 0.6539; 0.6149 0.6109 0.9046; 0.5860 0.8570 0.1270; 0.6647 0.8576 0.3760; 0.5967 0.8691 0.6308; 0.6794 0.8568 0.8772; 0.8845 0.1463 0.1553; 0.8579 0.1315 0.4029; 0.8851 0.1362 0.6508; 0.8630 0.1100 0.9001; 0.8269 0.4024 0.1169; 0.9049 0.3864 0.3752; 0.8309 0.3953 0.6228; 0.9176 0.3925 0.8766; 0.8870 0.6399 0.1517; 0.8591 0.6337 0.3993; 0.8968 0.6281 0.6433; 0.8683 0.6572 0.8953; 0.8403 0.8963 0.1186; 0.9082 0.8872 0.3868; 0.8530 0.8785 0.6562"}}, "notes_on_the_results": {"doubts": ["In PBEsol the band across the cation planes settled on another way than in r²SCAN+rVV10, so its top (88.8 meV per formula unit) isn't counted as this route's barrier.", "In LDA the band across the cation planes settled on another way than in r²SCAN+rVV10, so its top (88.3 meV per formula unit) isn't counted as this route's barrier.", "In PET-MAD the free path passes through a structure 35 meV per formula unit below both polar states. The barrier that is given counts from the start, and the climb out of that structure is larger."]}, "run_times": ["tighter r²SCAN+rVV10 relaxations of the phases in our DFT code, 6 runs (95 atoms): 39 to 139 s each on 8 vCPUs (AMD EPYC, Intel Xeon).", "one route's r²SCAN+rVV10 relaxations and elastic bands in our DFT code, with starts and steps from PET-MAD, 3 runs (95 atoms): 894 to 6,995 s each on 8 vCPUs (Intel Xeon).", "a search for paths with PET-MAD, and its r²SCAN+rVV10 saddles in our DFT code, 2 runs (95 atoms): 1,352 to 1,573 s each on 16 vCPUs (AMD EPYC, Intel Xeon).", "r²SCAN+rVV10 single points in our DFT code, with a search for lower electronic states and Bader charges (95 atoms): 1,181 s on 8 vCPUs (Intel Xeon).", "the phases, bands and saddle relaxed again in r²SCAN, in our DFT code, with steps from PET-MAD (95 atoms): 2,214 s on 8 vCPUs (Intel Xeon).", "tighter r²SCAN relaxations of the phases in our DFT code (95 atoms): 405 s on 8 vCPUs (AMD EPYC).", "r²SCAN single points in our DFT code, with a search for lower electronic states (95 atoms): 1,496 s on 8 vCPUs (Intel Xeon).", "the phases, bands and saddle relaxed again in PBEsol, in our DFT code, with steps from PET-MAD (95 atoms): 2,075 s on 8 vCPUs (Intel Xeon).", "tighter PBEsol relaxations of the phases in our DFT code (95 atoms): 181 s on 8 vCPUs (Intel Xeon).", "PBEsol single points in our DFT code, with a search for lower electronic states (95 atoms): 233 s on 8 vCPUs (Intel Xeon).", "the phases, bands and saddle relaxed again in LDA, in our DFT code, with steps from PET-MAD (95 atoms): 2,803 s on 8 vCPUs (Intel Xeon).", "tighter LDA relaxations of the phases in our DFT code (95 atoms): 368 s on 8 vCPUs (Intel Xeon).", "LDA single points in our DFT code, with a search for lower electronic states (95 atoms): 356 s on 8 vCPUs (Intel Xeon).", "HSE06 single points in our DFT code, with a search for lower electronic states (95 atoms): 57 s on one H100.", "r²SCAN+rVV10 single points in our DFT code, with a search for lower electronic states and Berry phases (95 atoms): 2,220 s on 8 vCPUs (Intel Xeon).", "r²SCAN single points in our DFT code, with a search for lower electronic states and Berry phases (95 atoms): 4,159 s on 8 vCPUs (Intel Xeon).", "PBEsol single points in our DFT code, with a search for lower electronic states and Berry phases (95 atoms): 703 s on 8 vCPUs (Intel Xeon).", "LDA single points in our DFT code, with a search for lower electronic states and Berry phases (95 atoms): 720 s on 8 vCPUs (AMD EPYC)."]}